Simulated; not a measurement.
{"formula": "RaVSe3", "space_group": "Cmc2_1", "property": "relaxed structure and formation energy", "method": {"name": "r²SCAN+rVV10", "program": "dft", "known_error": "On compounds with a large volume per atom in our tests, it missed measured formation enthalpies by 0.06 eV per atom and volumes by 1.7% on average."}, "notes": ["DFT took every step of the relaxation. No distortion of lower symmetry was looked for, except any that an order of spins or orbitals brings, so the crystal may be unstable against one.", "The values with spin–orbit coupling rest on a further run, with no atom moved and the spins started along c. All the others leave it out.", "The hull is built from a list of measured and predicted phases of these elements, in the same method. Most of those were relaxed by a learned potential and then loosely by DFT, which in a few left the potential's cell as it was.", "In our tests the cohesive energies of 22 transition metals missed by 0.4 eV per atom on average, and a compound carries its elements' errors in proportion.", "A label such as Se1 counts that element's sites, in the structure's order.", "The formation energy is relative to bcc Ra, bcc V and trigonal Se.", "Nearly all the compounds of Ra from which the hull is built are copies of like elements' compounds, so a missing competing phase is likelier than usual.", "Radium has no stable isotope, so this crystal is radioactive.", "r²SCAN+rVV10 can choose the wrong magnetic order, or give one to a crystal that really has none."], "caution": "Some of these results are doubtful; see the notes after them.", "values": {"formation_energy_eV_per_atom": -1.473, "energy_above_hull_meV_per_atom": 0, "cohesive_energy_eV_per_atom": 4.42, "band_gap_eV": 0.08, "gap_is_direct": false, "least_direct_gap_eV": 0.18, "density_g_per_cm3": 6.56, "volume_Å3_per_atom": 26.01, "magnetic_order": "ferromagnetic", "kind_of_order_is_decided_in_this_method": true, "net_moment_μB_per_formula_unit": 1.0, "formation_energy_with_spin_orbit_eV_per_atom": -1.472, "band_gap_with_spin_orbit_eV": 0.09, "dimensions_of_bonding": 3, "is_polar": true, "nearest_neighbours_Å": {"V–Se": 2.29, "Ra–Se": 3.49}, "neighbours": {"Ra": "12 Se at 3.49 to 3.69 Å [RaSe₁₂ anticuboctahedron]", "V": "6 Se (5 at 2.29 to 2.53 and 1 at 2.91 Å) and 2 V at 3.05 Å [VSe₆ octahedron, uneven bonds, angles 80 to 102°]", "Se1": "2 V at 2.29 and 2.91 Å (71° apart) and 4 Ra (1 at 3.51, 2 at 3.60 and 1 at 3.63 Å)", "Se2": "2 V at 2.50 and 2.53 Å (75° apart) and 4 Ra at 3.49 to 3.69 Å"}, "lowest_mixture_of_other_formulas": [{"formula": "Ra3V2Se8", "space_group": "R-3m", "share_of_atoms": 0.433, "formation_energy_eV_per_atom": -1.49, "structure_is_by_analogy": true}, {"formula": "Ra2VSe4", "space_group": "P2_1/m", "share_of_atoms": 0.35, "formation_energy_eV_per_atom": -1.691, "structure_is_by_analogy": true}, {"formula": "V5Se8", "space_group": "C2/m", "share_of_atoms": 0.217, "formation_energy_eV_per_atom": -0.987, "structure_is_from": "the Materials Project"}], "energy_above_that_mixture_meV_per_atom": -22}, "structure": {"cell": {"a": 7.201, "b": 12.156, "c": 5.942}, "sites": [["Ra", "4a", 0, 0.1624, 0], ["V", "4a", 0, 0.4725, 0.274], ["Se", "4a", 0, 0.3251, 0.5125], ["Se", "8b", 0.2407, 0.4197, 0.9908]], "relaxed_in": "r²SCAN+rVV10", "before_relaxation": {"source": "a guess, made by putting other elements into another crystal's structure, with its cell estimated from like compounds, by learned potentials and a fit to DFT's volumes", "space_group": "Cmc2_1", "cell": {"a": 7.232, "b": 12.429, "c": 6.001}, "sites": [["Ra", "4a", 0, 0.1608, 0], ["V", "4a", 0, 0.4722, 0.2708], ["Se", "4a", 0, 0.3253, 0.512], ["Se", "8b", 0.2429, 0.4171, 0.9862]]}}, "notes_on_the_results": {"notes": ["Through its 12 Se, Ra shares faces with 8 Ra and 6 V, and corners with 6 Ra and 6 V. Through its 6 Se, V shares faces with 6 Ra and 2 V, and corners with 6 Ra.", "Another structure of this formula, one built by analogy with a form of BaVS₃, in space group C222_1, lies 10 meV per atom above the crystal.", "The relaxed crystal is itself among the listed phases, one built by analogy with a form of BaVSe₃.", "The band gap is indirect, from Γ to a point near k = (0, 0, 0.29). Both edges of the gap belong to the majority spin. The least direct gap within one spin lies at Γ. Here k is in the reciprocal axes of the conventional cell.", "Spin–orbit coupling changes the gap by at most a third, and on average narrows the direct gaps by under a third of the least one, so the bands are taken not to be inverted by it.", "Calculated moments can open a gap as narrow as this crystal's in one that is really a metal, as r²SCAN's do in TaSe₂, though a real gap may also be wider."]}, "run_times": {"relaxation_and_ground_state": ["r²SCAN+rVV10 single point, 2 runs (10 atoms): 39 s (192 k-points, light settings) and 91 s (32 k-points, spin-polarised) on 4 vCPUs (Intel Xeon).", "r²SCAN+rVV10 single point, 13 runs (spin-polarised): from 34 s (10 atoms, 192 k-points, light settings) to 6.2 min (20 atoms, 168 k-points) on 16 vCPUs, summing to 21 min.", "r²SCAN+rVV10 relaxation (10 atoms, 126 k-points, spin-polarised, 9 steps): 4.1 min on 16 vCPUs (Intel Xeon).", "r²SCAN+rVV10 single point with band energies, 3 runs (10 atoms, spin-polarised): from 39 s (96 k-points, bands at 15 k-points) to 1.9 min (336 k-points, bands at 139 k-points) on 16 vCPUs, summing to 3.3 min.", "r²SCAN+rVV10+SOC single point with band energies, 2 runs (10 atoms, 96 k-points): 1.9 min (bands at 15 k-points) and 12 min (with a search for the band edges over many further k-points) on 16 vCPUs.", "Together these used 11 vCPU-hours."]}}